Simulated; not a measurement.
{"series": "Permittivity and gap: perovskite SrZrO₃ with 1 Zn for Zr in 8 formula units, made neutral, in the lowest arrangement found, stress-free", "what_changes": "what makes it neutral", "about": "These values are gathered from the members' own records, and the series may have further members that aren't given here. A pair of members is compared in the methods that have both. The methods disagree on it if two put it in opposite orders, each by more than any stated margin, and it's otherwise too close to tell if one is within that margin. Signs are counted likewise. A percentage is null where the mean size is within the margin. Agreement between methods doesn't show that they're right.", "quantities": [{"quantity": "1000 over the mean static permittivity", "methods_and_checks": ["DFT in VASP at 0 K, in small ordered cells, from structures that the learned potential PET-MAD proposed. Each functional has its own relaxations. A ferroelectric cell's permittivity is that of one frozen domain. So a dopant or strain that makes it more polar can lower it here, and yet raise it at room temperature, by bringing the Curie point nearer. No such permittivity has a check against measurements. Of the checks against measurements that bear on such cells, r²SCAN+rVV10 passed 2 and missed 1, as the members' records say. It missed the check of changes with doping and alloying. A doped cell is one arrangement in one shape of cell, either of which can decide the sign of a change."], "members": [{"member": "1 O vacancy", "note": "By formal charges, its ions' shifts give a polarisation in µC/cm² of 4.8 in r²SCAN+rVV10, 4.9 in PBEsol and 4.8 in the LDA. Its own record lists a doubt.", "r²SCAN+rVV10": 34.2, "PBEsol": 31.6, "LDA": 35.6}, {"member": "2 La for Sr", "note": "As the cell repeats, its added La and Zn atoms form endless rows of sites under 4 Å apart. By formal charges, its ions' shifts give a polarisation in µC/cm² of 4.3 in r²SCAN+rVV10, 4.8 in PBEsol and 4.6 in the LDA. Its own record lists a doubt.", "r²SCAN+rVV10": 30.9, "PBEsol": 28.8, "LDA": 31.7}, {"member": "2 Nb for Zr", "note": "As the cell repeats, its added Zn and Nb atoms form endless sheets of sites under 4 Å apart.", "r²SCAN+rVV10": 21.7, "PBEsol": 20.1, "LDA": 24.0}, {"member": "2 Ta for Zr", "note": "As the cell repeats, its added Zn and Ta atoms form endless sheets of sites under 4 Å apart.", "r²SCAN+rVV10": 25.7, "PBEsol": 23.8, "LDA": 26.8}], "agreement": {"margin": 0.5, "all methods": {"on_each_member's_sign": {"agree": 4, "disagree": 0}, "on_each_pair's_order": {"agree": 6, "disagree": 0}}, "PBEsol against r²SCAN+rVV10": {"on_each_member's_sign": {"agree": 4, "disagree": 0}, "on_each_pair's_order": {"agree": 6, "disagree": 0}, "mean_difference": -2.05, "mean_absolute_difference_as_percent_of_the_mean_size": 7.3, "mean_absolute_difference_in_changes_between_members_as_percent_of_their_mean_size": 7.5}, "LDA against r²SCAN+rVV10": {"on_each_member's_sign": {"agree": 4, "disagree": 0}, "on_each_pair's_order": {"agree": 6, "disagree": 0}, "mean_difference": 1.4, "mean_absolute_difference_as_percent_of_the_mean_size": 5.0, "mean_absolute_difference_in_changes_between_members_as_percent_of_their_mean_size": 11.2}}}, {"quantity": "the permittivity between fields of ±1 MV/cm along the most polarisable axis", "methods_and_checks": ["DFT in VASP at 0 K, in small ordered cells, from structures that the learned potential PET-MAD proposed. Each functional has its own relaxations. For such cells it has no check against measurements. A doped cell is one arrangement in one shape of cell, either of which can decide the sign of a change."], "members": [{"member": "1 O vacancy", "note": "Its own record lists a doubt.", "r²SCAN+rVV10": 31.5, "PBEsol": 34.8, "LDA": 31.0}, {"member": "2 La for Sr", "note": "As the cell repeats, its added La and Zn atoms form endless rows of sites under 4 Å apart. Its own record lists a doubt.", "r²SCAN+rVV10": 32.7, "PBEsol": 35.7, "LDA": 32.8}, {"member": "2 Nb for Zr", "note": "As the cell repeats, its added Zn and Nb atoms form endless sheets of sites under 4 Å apart.", "r²SCAN+rVV10": 46.3, "PBEsol": 51.0, "LDA": 43.3}, {"member": "2 Ta for Zr", "note": "As the cell repeats, its added Zn and Ta atoms form endless sheets of sites under 4 Å apart.", "r²SCAN+rVV10": 39.9, "PBEsol": 43.9, "LDA": 38.9}], "agreement": {"margin": 1.3, "all methods": {"on_each_member's_sign": {"agree": 4, "disagree": 0}, "on_each_pair's_order": {"agree": 5, "disagree": 0, "too_close_to_tell": 1}}, "PBEsol against r²SCAN+rVV10": {"on_each_member's_sign": {"agree": 4, "disagree": 0}, "on_each_pair's_order": {"agree": 5, "disagree": 0, "too_close_to_tell": 1}, "mean_difference": 3.75, "mean_absolute_difference_as_percent_of_the_mean_size": 10.0, "mean_absolute_difference_in_changes_between_members_as_percent_of_their_mean_size": 11.2}, "LDA against r²SCAN+rVV10": {"on_each_member's_sign": {"agree": 4, "disagree": 0}, "on_each_pair's_order": {"agree": 5, "disagree": 0, "too_close_to_tell": 1}, "mean_difference": -1.1, "mean_absolute_difference_as_percent_of_the_mean_size": 3.1, "mean_absolute_difference_in_changes_between_members_as_percent_of_their_mean_size": 19.0}}}, {"quantity": "the gap, in eV", "methods_and_checks": ["DFT in VASP at 0 K, in small ordered cells, from structures that the learned potential PET-MAD proposed. Each functional has its own relaxations, but for the hybrids and any G₀W₀, which are on the r²SCAN+rVV10 structures. Of the checks against measurements that bear on such cells, HSE06 passed 1 and missed none, as the members' records say. A doped cell is one arrangement in one shape of cell, either of which can decide the sign of a change."], "members": [{"member": "1 O vacancy", "note": "Its own record lists a doubt.", "r²SCAN+rVV10": 2.67, "PBEsol": 2.37, "LDA": 2.33, "HSE06": 3.84, "dielectric-dependent hybrid": 4.29}, {"member": "2 La for Sr", "note": "As the cell repeats, its added La and Zn atoms form endless rows of sites under 4 Å apart. Its own record lists a doubt.", "r²SCAN+rVV10": 3.45, "PBEsol": 2.97, "LDA": 2.89, "HSE06": 4.68, "dielectric-dependent hybrid": 5.04}, {"member": "2 Nb for Zr", "note": "As the cell repeats, its added Zn and Nb atoms form endless sheets of sites under 4 Å apart.", "r²SCAN+rVV10": 2.64, "PBEsol": 2.25, "LDA": 2.17, "HSE06": 3.86, "dielectric-dependent hybrid": 4.21}, {"member": "2 Ta for Zr", "note": "As the cell repeats, its added Zn and Ta atoms form endless sheets of sites under 4 Å apart.", "r²SCAN+rVV10": 3.01, "PBEsol": 2.55, "LDA": 2.45, "HSE06": 4.22, "dielectric-dependent hybrid": 4.62}], "agreement": {"margin": 0.02, "all methods": {"on_each_member's_sign": {"agree": 4, "disagree": 0}, "on_each_pair's_order": {"agree": 5, "disagree": 0, "too_close_to_tell": 1}}, "PBEsol against r²SCAN+rVV10": {"on_each_member's_sign": {"agree": 4, "disagree": 0}, "on_each_pair's_order": {"agree": 6, "disagree": 0}, "mean_difference": -0.407, "mean_absolute_difference_as_percent_of_the_mean_size": 13.8, "mean_absolute_difference_in_changes_between_members_as_percent_of_their_mean_size": 22.0}, "LDA against r²SCAN+rVV10": {"on_each_member's_sign": {"agree": 4, "disagree": 0}, "on_each_pair's_order": {"agree": 6, "disagree": 0}, "mean_difference": -0.482, "mean_absolute_difference_as_percent_of_the_mean_size": 16.4, "mean_absolute_difference_in_changes_between_members_as_percent_of_their_mean_size": 27.1}, "HSE06 against r²SCAN+rVV10": {"on_each_member's_sign": {"agree": 4, "disagree": 0}, "on_each_pair's_order": {"agree": 5, "disagree": 0, "too_close_to_tell": 1}, "mean_difference": 1.21, "mean_absolute_difference_as_percent_of_the_mean_size": 41.0, "mean_absolute_difference_in_changes_between_members_as_percent_of_their_mean_size": 6.9}, "dielectric-dependent hybrid against r²SCAN+rVV10": {"on_each_member's_sign": {"agree": 4, "disagree": 0}, "on_each_pair's_order": {"agree": 6, "disagree": 0}, "mean_difference": 1.6, "mean_absolute_difference_as_percent_of_the_mean_size": 54.3, "mean_absolute_difference_in_changes_between_members_as_percent_of_their_mean_size": 6.1}}}]}